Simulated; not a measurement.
{"formula": "Ba3MgIr2O9", "space_group": "P-3m1", "property": "orbital make-up of the electronic states", "method": {"name": "r²SCAN, with Löwdin's projections of the states", "program": "our DFT code", "known_error": "In our tests on 61 crystals, our DFT code and VASP agreed within 0.05 eV on a centre and 1 point on a share nine times in ten, but another choice of orbitals often changes a share by 10 to 60% of itself, and typically moves a centre by 0.1 eV, or by 0.3 for an early metal's d and 0.7 for a metal's p."}, "notes": ["Our DFT code projects the states on free atoms' orbitals, made orthogonal by Löwdin's method, and our own script averages over energy, so counts and shares are approximate.", "A shell's centre is the mean energy of the middle 80% of its filled states, over all its element's atoms, and its marks are the means around their 10% and 90% points. Its count includes its share of the bonds, so a formally empty shell has one too.", "What a shell has below the lowest energy that is counted, as in the 2s bands of N, O and F, is left out, so its count can be short.", "Energies are from the Fermi level, and states are counted down to −12 eV, or −17 for Ba 5p. A shell may have gaps between its marks, so its centre is a mean and needn't be a level. Weight in a distant band can pull a mark far out, and the centre too.", "Densities of states are of both spins, and are converged to about 5%, except beside narrow peaks and in dips. Those at the Fermi level are averaged over about 0.1 eV, so beside a steep edge they take in its tail.", "The rest of the states lies in shells that aren't named, such as most elements' outer s, or in no orbital, as between the atoms. Most metals' empty p shells aren't projected on, so their neighbours' counts and shares take in part of that weight.", "The empty d shell of Ba is projected on for the shares, and not for the counts.", "The d shell of Ba is wide enough to take in part of the neighbours' states, so its weight at the Fermi level can be too high.", "These states are calculated without spin–orbit coupling, which would split Ba 5p and Ir 5d.", "The remaining notes are on the crystal's structure and ground state.", "Without a U, r²SCAN can turn an insulating oxide or halide with moments into a metal.", "The magnetic orders were compared without spin–orbit coupling, which is strong on Ir, and can change which is lowest.", "r²SCAN can give a metal moments that are too large, or that the real one lacks, and can choose the wrong order."], "caution": "The crystal's structure or ground state is in some doubt; see the notes after the results.", "values": {"filled_shells": {"Ba 5p": {"electrons_per_atom": 5.9, "centre_eV": -11.54, "lower_mark_eV": -11.9, "upper_mark_eV": -9.9}, "Ir 5d": {"electrons_per_atom": 6.4, "centre_eV": -4.7, "lower_mark_eV": -7.5, "upper_mark_eV": -0.5}, "O 2p": {"electrons_per_atom": 5.1, "centre_eV": -3.61, "lower_mark_eV": -6.8, "upper_mark_eV": -1.4}}, "states_at_the_fermi_level_per_eV_per_atom": 0.17, "mean_states_per_eV_per_atom_in_ranges_from_the_fermi_level": {"−1.5 to 0 eV": 0.34, "−0.3 to 0 eV": 0.18, "0 to 0.3 eV": 0.21, "0 to 1.5 eV": 0.18}, "shares_at_the_fermi_level_percent": {"Ir 5d": 48, "O 2p": 47, "Ba 5d": 3, "the rest": 2}, "states_at_the_fermi_level_per_eV_per_atom_of_its_element": {"Ba 5d": 0.025, "Ir 5d": 0.63, "O 2p": 0.14}}, "structure": {"cell": {"a": 5.705, "c": 6.996}, "sites": [["Ba", "1a", 0, 0, 0], ["Ba", "2d", "1/3", "2/3", 0.3388], ["Mg", "1b", 0, 0, 0.5], ["Ir", "2d", "1/3", "2/3", 0.833], ["O", "3e", 0.5, 0, 0], ["O", "6i", 0.1726, 0.8274, 0.6748]], "relaxed_in": "r²SCAN", "starting_structure": "a calculated one from the Alexandria database"}, "ground_state": {"method": "r²SCAN", "program": "our DFT code", "energy_above_hull_meV_per_atom": 9, "magnetic_order": "antiferromagnetic"}, "notes_on_the_results": {"notes": ["Within 1.5 eV of the Fermi level the density of states, per eV and atom and averaged over about 0.1 eV, is highest (0.69) at −0.60 eV. It stays above half of that from −0.88 to −0.33 eV. Unaveraged, it is under 0.002, as in a gap or a very light band, from about +0.76 to +1.51 eV.", "The remaining notes are on the crystal's structure and ground state.", "The Ir ions lie on a symmetry axis and, by a rough count from the net moment, may have their d level partly filled, and no run started from a Jahn–Teller distortion that alternates from ion to ion. So r²SCAN could have missed a gap that needs such a distortion, or an order of the orbitals or charges.", "Spin–orbit coupling takes the ground state's density of states at the Fermi level from 0.17 to 0.23 per eV per atom.", "By the formula's charges, its Ir has four 5d electrons, and in an octahedron spin–orbit coupling usually leaves such an ion with no moment (J = 0). So the real crystal may well have no moments on Ir, and no order of them. In our tests K₂OsBr₆ and Ba₂YIrO₆ kept their moments even with the coupling, though both are really non-magnetic (Warzanowski et al., doi:10.1103/PhysRevB.108.125120, 2023; and Hammerath et al., arXiv:1707.06027, 2017)."]}, "run_times": {"this_property": ["Our DFT code, r²SCAN single point with density of states, 2 runs (30 atoms, 147 k-points, 845-point k-mesh for the density of states, spin-polarised): 58 to 64 s each on 16 vCPUs (AMD EPYC).", "Of these, the runs added for the analysis of the shells (methods run: r²SCAN) used 15 vCPU-minutes.", "Of these, the runs added for the analysis of the Fermi level (methods run: r²SCAN) used 17 vCPU-minutes.", "A calculation may also rest on runs that weren't added for it."]}}